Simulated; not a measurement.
{"formula": "Hf2Ni2Ag", "space_group": "P4/mbm", "property": "orbital make-up of the electronic states", "method": {"name": "r²SCAN, with Löwdin's projections of the states", "program": "our DFT code", "known_error": "In our tests on 61 crystals, our DFT code and VASP agreed within 0.05 eV on a centre and 1 point on a share nine times in ten, but another choice of orbitals often changes a share by 10 to 60% of itself, and typically moves a centre by 0.1 eV, or by 0.3 for an early metal's d and 0.7 for a metal's p."}, "notes": ["Our DFT code projects the states on free atoms' orbitals, made orthogonal by Löwdin's method, and our own script averages over energy, so counts and shares are approximate.", "A shell's centre is the mean energy of the middle 80% of its filled states, over all its element's atoms, and its marks are the means around their 10% and 90% points. Its count includes its share of the bonds, so a formally empty shell has one too.", "Energies are from the Fermi level, and states are counted down to −12 eV, or −17 for Hf 5d. A shell may have gaps between its marks, so its centre is a mean and needn't be a level. Weight in a distant band can pull a mark far out, and the centre too.", "Densities of states are of both spins, and are converged to about 5%, except beside narrow peaks and in dips. Those at the Fermi level are averaged over about 0.1 eV, so beside a steep edge they take in its tail.", "The rest of the states lies in shells that aren't named, such as most elements' outer s, or in no orbital, as between the atoms. Most metals' empty p shells aren't projected on, so their neighbours' counts and shares take in part of that weight.", "These states are calculated without spin–orbit coupling, which would split Hf 5d."], "structure": {"cell": {"a": 7.067, "c": 3.213}, "sites": [["Hf", "4g", 0.1689, 0.6689, 0], ["Ni", "4h", 0.3741, 0.8741, 0.5], ["Ag", "2b", 0, 0, 0.5]], "relaxed_in": "r²SCAN", "starting_structure": "a calculated one from the Alexandria database"}, "values": {"filled_shells": {"Hf 5d": {"electrons_per_atom": 3.2, "centre_eV": -2.56, "lower_mark_eV": -5.2, "upper_mark_eV": -0.4}, "Ni 3d": {"electrons_per_atom": 8.8, "centre_eV": -2.38, "lower_mark_eV": -3.5, "upper_mark_eV": -1.3}, "Ag 4d": {"electrons_per_atom": 9.7, "centre_eV": -5.35, "lower_mark_eV": -5.9, "upper_mark_eV": -3.9}}, "states_at_the_fermi_level_per_eV_per_atom": 0.62, "mean_states_per_eV_per_atom_in_ranges_from_the_fermi_level": {"−1.5 to 0 eV": 0.67, "−0.3 to 0 eV": 0.58, "0 to 0.3 eV": 0.72, "0 to 1.5 eV": 0.67}, "shares_at_the_fermi_level_percent": {"Hf 5d": 55, "Ni 3d": 21, "Ag 4d": 3, "the rest": 21}, "states_at_the_fermi_level_per_eV_per_atom_of_its_element": {"Hf 5d": 0.85, "Ni 3d": 0.32, "Ag 4d": 0.081}}, "ground_state": {"method": "r²SCAN", "program": "our DFT code", "energy_above_hull_meV_per_atom": 30, "magnetic_order": "none"}, "notes_on_the_results": {"notes": ["Within 1.5 eV of the Fermi level the density of states, per eV and atom and averaged over about 0.1 eV, is highest (1.14) at +1.20 eV. It stays above half of that from +0.83 to +1.38 eV. Within 1.5 eV of the Fermi level it is lowest (0.23) at the upper end of that range."]}, "run_times": {"this_property": ["Our DFT code, r²SCAN single point with density of states (10 atoms, 275 k-points, 2,000-point k-mesh for the density of states): 20 s on 16 vCPUs (AMD EPYC)."]}}